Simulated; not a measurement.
{"formula": "Ce2Ti2O5S2", "space_group": "I4/mmm", "property": "effective masses", "method": {"name": "HSE06 without phonons, as the bare bands' conductivity masses, averaged over each edge's carriers at 300 K", "program": "dft", "known_error": "Our tests don't cover masses that fail their checks, or that are from a gap under 0.1 eV."}, "notes": ["The remaining notes are on the crystal's structure and ground state.", "r²SCAN leaves the 4f electron of trivalent Ce at the Fermi level, which can make an insulator a metal. A partly filled 4f shell has several states in r²SCAN, and a calculation can end in one that is up to 0.1 eV per atom above the lowest.", "Without a U, r²SCAN can turn an insulating oxide or halide with moments into a metal.", "r²SCAN can give a metal moments that are too large, or that the real one lacks, and can choose the wrong order."], "values": {"electron_mass_mₑ": null, "hole_mass_mₑ": null}, "structure": {"cell": {"a": 3.861, "c": 23.313}, "sites": [["Ce", "4e", 0, 0, 0.3355], ["Ti", "4e", 0, 0, 0.077], ["O", "2a", 0, 0, 0], ["O", "8g", 0, 0.5, 0.0966], ["S", "4e", 0, 0, 0.2034]], "relaxed_in": "r²SCAN", "starting_structure": "a calculated one, made by putting other elements into a structure from the Materials Project or the Crystallography Open Database and relaxing it with the learned potential PET-OMat"}, "ground_state": {"method": "r²SCAN", "program": "dft", "energy_above_hull_meV_per_atom": 0, "magnetic_order": "ferromagnetic"}, "notes_on_the_results": {"notes": ["The electrons' masses in HSE06 aren't settled, since one of their runs needed more time than a run is given here.", "The holes' masses in HSE06 aren't settled, since one of their runs needed more time than a run is given here."]}, "run_times": {"this_property": ["HSE06 single point with band energies, 14 runs (11 atoms, 135 k-points, spin-polarised): from 2.9 h (bands at 8 k-points) to 4.9 h (bands at 14 k-points) on 16 vCPUs, summing to 60 h.", "PBEsol+U single point, 2 runs (11 atoms, 15 k-points, spin-polarised): 13 to 17 s each on 4 vCPUs (Intel Xeon).", "PBEsol+U search for the lowest filling of the orbitals (11 atoms, 15 k-points, spin-polarised, light settings): 23 s on 4 vCPUs (Intel Xeon).", "HSE06 single point with band energies, unfinished, 2 runs (11 atoms, 135 k-points, spin-polarised): 5.0 h (bands at 12 k-points) and 5.0 h (bands at 13 k-points) on 16 vCPUs (AMD EPYC).", "Together these used 1112 vCPU-hours."]}}